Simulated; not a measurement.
{"material": "amorphous Ga₀.₈Al₀.₂O₁.₅ on GaAs", "family": "amorphous insulators on silicon, germanium and other cubic channels", "design": {"channel": "GaAs", "host": "Ga", "guest": "Al", "share": 0.2, "nitrogen": 0}, "what": "one periodic stack of amorphous Ga₀.₈Al₀.₂O₁.₅ and GaAs(001), with two interfaces", "formula": "Al12Ga96As40O102", "method": "A stack is periodic, with two abrupt interfaces on GaAs(001), and has no native oxide, interlayer, hydrogen or fixed charge. Both of the channel's faces end in Ga. The insulator has just enough extra anions to take the electrons of the faces' cut bonds. The insulator was melted and quenched between the faces by the learned potential PET-MAD, with every mass set to 25 u, under restraints that keep the channel whole, its back bonds free of anions, the anions apart and the film unpolarised. Then r²SCAN relaxed it for up to about eight steps at one k-point, with the channel's inner planes held, and lined up the two sides by the potentials at their atoms. The insulator's edges are medians over 6 cells of the glass alone, which PET-MAD quenched and r²SCAN relaxed. They are from PBE0 with 1/ε∞ of exact exchange, in one snapshot of PET-MAD's zero-point and 300 K vibrations. The channel's edges are HSE06's at r²SCAN's lattice, with the valence edge raised as spin–orbit coupling raises r²SCAN's. The code is our DFT code, but for the channel's lattice and spin–orbit shift and the glass's ε∞, which are VASP's.", "check_against_measurements": {"summary": "This method failed its check, against internal photoemission from one group on 12 channels and photoemission from seven groups on silicon. Between channels, a change in the insulator's conduction edge over the channel's valence edge was 0.68 eV off (root mean square), where 0.5 was allowed and predicting no change gives 0.70. A change of insulator was 0.69 eV off for electrons, against 0.64, and 0.87 for holes, against 0.92. Without silica, both were about twice as far off as predicting no change. Against internal photoemission, the conduction edges of insulators other than silica lay 0.5 eV too low on silicon, on average, and 0.5 eV too high on germanium. Barriers for holes were 0.7 eV too high on average, and Al₂O₃'s and HfO₂'s on silicon 0.9 to 2.3 eV too high. Nine of the alloy channels weren't compared, SiGe among them. The channel's gap, which the barrier for electrons subtracts, is unchecked, as are the density, the permittivity and the bonds.", "properties": {}}, "caveats": ["The potential feels no long-range field, and it sets where the ions near the interface end up, and so the interface's dipole. Melting eight pairs again in r²SCAN moved their mean barriers by up to 0.7 eV, and the standard errors leave that out.", "A stack has a gap if r²SCAN gives it over 0.3 eV at its one k-point. The others are averaged in, and the mean is unsound if they are the majority.", "By our own rule, a cell is partly crystallised if its cations' strongest Bragg peak is over half a perfect crystal's. Glassy ones have 0.15 to 0.4 of it, and some lie between.", "The hybrid's gaps of these glasses can miss those of real films by about 2 eV either way. Silica's is 9.9 eV against a measured 8.9 (Afanas'ev and Stesmans, 2000)."], "this_stack": {"electron_barrier_ev": -0.328, "hole_barrier_ev": 4.109, "r2scan_gap_at_one_k_point_ev": 0.94}, "mean_of_all_stacks": {"electron_barrier_ev": 0.15, "hole_barrier_ev": 3.63, "percent_with_a_gap": 100.0}, "partly_crystallised": false, "strongest_bragg_peak_of_the_cations": 0.141, "mean_atom_of_the_channel_faces": {"bonds_to_insulator_anions": 2.062, "bonds_to_insulator_cations": 0.25, "bonds_along_the_face": 0.0, "share_with_under_four_bonds": 0.0}, "largest_force_left_ev_angstrom": 0.136, "quench_ps": 13.8, "structure_from_learned_potential": {"lattice_angstrom": [[11.336, 0.0, 0.0], [0.0, 11.336, 0.0], [0.0, 0.0, 32.727]], "sites_fractional": [["Ga", 0.9632, 0.9765, 0.4266], ["Ga", 0.2769, 0.2854, 0.4328], ["Ga", 0.014, 0.5242, 0.4363], ["Ga", 0.2495, 0.7453, 0.431], ["Ga", 0.5178, 0.0211, 0.4264], ["Ga", 0.7238, 0.2274, 0.4424], ["Ga", 0.5404, 0.5631, 0.4416], ["Ga", 0.7556, 0.7536, 0.4251], ["As", 0.1204, 0.378, 0.3931], ["As", 0.3823, 0.1443, 0.3859], ["As", 0.1307, 0.8836, 0.3912], ["As", 0.3853, 0.6276, 0.3903], ["As", 0.6271, 0.3861, 0.3986], ["As", 0.8652, 0.1331, 0.3911], ["As", 0.6272, 0.8804, 0.3854], ["As", 0.8832, 0.6228, 0.3879], ["Ga", 0.9996, 0.2493, 0.3476], ["Ga", 0.2563, 0.0099, 0.3469], ["Ga", 0.0073, 0.7536, 0.3466], ["Ga", 0.2526, 0.5006, 0.3479], ["Ga", 0.5107, 0.2657, 0.3471], ["Ga", 0.7525, 0.0047, 0.3451], ["Ga", 0.5016, 0.7528, 0.3453], ["Ga", 0.7498, 0.4958, 0.3488], ["As", 0.125, 0.125, 0.3031], ["As", 0.375, 0.375, 0.3031], ["As", 0.125, 0.625, 0.3031], ["As", 0.375, 0.875, 0.3031], ["As", 0.625, 0.125, 0.3031], ["As", 0.875, 0.375, 0.3031], ["As", 0.625, 0.625, 0.3031], ["As", 0.875, 0.875, 0.3031], ["Ga", 0.0, 0.0, 0.2598], ["Ga", 0.25, 0.25, 0.2598], ["Ga", 0.0, 0.5, 0.2598], ["Ga", 0.25, 0.75, 0.2598], ["Ga", 0.5, 0.0, 0.2598], ["Ga", 0.75, 0.25, 0.2598], ["Ga", 0.5, 0.5, 0.2598], ["Ga", 0.75, 0.75, 0.2598], ["As", 0.125, 0.375, 0.2165], ["As", 0.375, 0.125, 0.2165], ["As", 0.125, 0.875, 0.2165], ["As", 0.375, 0.625, 0.2165], ["As", 0.625, 0.375, 0.2165], ["As", 0.875, 0.125, 0.2165], ["As", 0.625, 0.875, 0.2165], ["As", 0.875, 0.625, 0.2165], ["Ga", 0.0, 0.25, 0.1732], ["Ga", 0.25, 0.0, 0.1732], ["Ga", 0.0, 0.75, 0.1732], ["Ga", 0.25, 0.5, 0.1732], ["Ga", 0.5, 0.25, 0.1732], ["Ga", 0.75, 0.0, 0.1732], ["Ga", 0.5, 0.75, 0.1732], ["Ga", 0.75, 0.5, 0.1732], ["As", 0.125, 0.125, 0.1299], ["As", 0.375, 0.375, 0.1299], ["As", 0.125, 0.625, 0.1299], ["As", 0.375, 0.875, 0.1299], ["As", 0.625, 0.125, 0.1299], ["As", 0.875, 0.375, 0.1299], ["As", 0.625, 0.625, 0.1299], ["As", 0.875, 0.875, 0.1299], ["Ga", 0.999, 0.9984, 0.0873], ["Ga", 0.258, 0.2456, 0.0849], ["Ga", 0.0022, 0.4931, 0.0838], ["Ga", 0.2543, 0.7464, 0.0872], ["Ga", 0.4926, 0.0029, 0.0835], ["Ga", 0.7472, 0.2552, 0.087], ["Ga", 0.4998, 0.4967, 0.086], ["Ga", 0.7528, 0.7496, 0.0852], ["As", 0.1283, 0.3586, 0.0417], ["As", 0.3702, 0.1234, 0.0358], ["As", 0.1259, 0.871, 0.0474], ["As", 0.3692, 0.6138, 0.0429], ["As", 0.62, 0.3686, 0.0413], ["As", 0.8713, 0.1279, 0.0454], ["As", 0.6259, 0.8782, 0.0414], ["As", 0.8749, 0.6216, 0.0407], ["Ga", 0.0166, 0.2093, 0.9982], ["Ga", 0.2111, 0.0021, 0.9967], ["Ga", 0.0232, 0.7368, 0.0021], ["Ga", 0.2583, 0.4719, 0.9964], ["Ga", 0.5037, 0.2503, 0.9894], ["Ga", 0.7316, 0.0323, 0.0008], ["Ga", 0.5125, 0.7269, 0.0056], ["Ga", 0.7251, 0.5147, 0.0005], ["Ga", 0.313, 0.1409, 0.6018], ["Ga", 0.3357, 0.4055, 0.7489], ["Ga", 0.8344, 0.6524, 0.6232], ["Ga", 0.2049, 0.9058, 0.5546], ["Al", 0.7248, 0.9994, 0.8192], ["O", 0.4964, 0.6132, 0.5733], ["O", 0.9579, 0.6054, 0.575], ["O", 0.8651, 0.9303, 0.8065], ["O", 0.5817, 0.053, 0.6869], ["Ga", 0.9244, 0.1562, 0.6874], ["O", 0.4677, 0.0618, 0.5309], ["O", 0.4916, 0.6551, 0.7626], ["O", 0.761, 0.0091, 0.6226], ["Ga", 0.9253, 0.8624, 0.5044], ["Al", 0.0591, 0.1212, 0.6146], ["O", 0.9201, 0.7281, 0.8525], ["O", 0.5569, 0.801, 0.5236], ["O", 0.9746, 0.0958, 0.5671], ["Ga", 0.5897, 0.7682, 0.7843], ["Ga", 0.1377, 0.5933, 0.9324], ["O", 0.5975, 0.8951, 0.8194], ["O", 0.2139, 0.0159, 0.5133], ["Al", 0.5206, 0.1937, 0.559], ["O", 0.3222, 0.2028, 0.4791], ["O", 0.6985, 0.0719, 0.8645], ["Ga", 0.6778, 0.9921, 0.7239], ["O", 0.8242, 0.2354, 0.721], ["Ga", 0.2058, 0.5234, 0.5925], ["O", 0.5273, 0.2173, 0.7926], ["Al", 0.038, 0.7323, 0.5881], ["O", 0.6833, 0.5815, 0.7251], ["Ga", 0.8525, 0.9005, 0.6533], ["Al", 0.0026, 0.5955, 0.8636], ["O", 0.2672, 0.5976, 0.5454], ["Ga", 0.9094, 0.8816, 0.7537], ["O", 0.3049, 0.6617, 0.6956], ["O", 0.4004, 0.9551, 0.4571], ["O", 0.9737, 0.4874, 0.4927], ["O", 0.4806, 0.1208, 0.6086], ["O", 0.8524, 0.5186, 0.8485], ["Ga", 0.3253, 0.6703, 0.767], ["Ga", 0.6446, 0.7134, 0.6971], ["Ga", 0.2245, 0.7543, 0.6621], ["Ga", 0.8168, 0.611, 0.757], ["O", 0.4608, 0.4609, 0.7996], ["O", 0.9806, 0.981, 0.8909], ["Ga", 0.6754, 0.347, 0.9154], ["O", 0.9939, 0.0175, 0.6525], ["Ga", 0.4864, 0.9177, 0.5541], ["O", 0.17, 0.6904, 0.6141], ["O", 0.4574, 0.4613, 0.7161], ["Ga", 0.1955, 0.9241, 0.7784], ["O", 0.2414, 0.3215, 0.7084], ["Ga", 0.2041, 0.3578, 0.6561], ["O", 0.2332, 0.5313, 0.7585], ["Al", 0.3988, 0.4094, 0.9249], ["O", 0.1584, 0.3995, 0.5554], ["Ga", 0.5769, 0.7158, 0.6086], ["O", 0.0134, 0.307, 0.9563], ["Ga", 0.4064, 0.5539, 0.6724], ["O", 0.0756, 0.1405, 0.7118], ["Ga", 0.8708, 0.5679, 0.5285], ["Ga", 0.3912, 0.5274, 0.8496], ["O", 0.261, 0.4906, 0.9371], ["O", 0.6148, 0.1176, 0.455], ["O", 0.8189, 0.2644, 0.8025], ["O", 0.2886, 0.9469, 0.954], ["Ga", 0.5022, 0.3293, 0.8327], ["O", 0.271, 0.4155, 0.4763], ["O", 0.4645, 0.7626, 0.9519], ["O", 0.6657, 0.3873, 0.7641], ["O", 0.8067, 0.2726, 0.4875], ["O", 0.3224, 0.6549, 0.8272], ["O", 0.6372, 0.376, 0.8591], ["O", 0.3174, 0.7156, 0.4813], ["Ga", 0.5937, 0.0207, 0.6341], ["Ga", 0.6727, 0.0472, 0.9188], ["O", 0.8391, 0.9724, 0.7079], ["Ga", 0.9773, 0.8808, 0.8506], ["Ga", 0.5691, 0.4995, 0.5393], ["O", 0.6293, 0.1297, 0.9691], ["O", 0.9549, 0.2359, 0.6382], ["Ga", 0.9152, 0.3988, 0.9305], ["O", 0.8969, 0.3526, 0.5651], ["Al", 0.1735, 0.2197, 0.7462], ["O", 0.6644, 0.7156, 0.888], ["O", 0.2251, 0.9082, 0.6695], ["O", 0.1326, 0.6901, 0.8876], ["O", 0.1326, 0.6223, 0.9863], ["O", 0.7419, 0.7685, 0.6572], ["O", 0.9782, 0.8195, 0.9589], ["Ga", 0.8991, 0.3312, 0.7578], ["O", 0.3471, 0.833, 0.5578], ["O", 0.4807, 0.5511, 0.4958], ["Ga", 0.8085, 0.0575, 0.5699], ["O", 0.0952, 0.5234, 0.8308], ["O", 0.3888, 0.0706, 0.84], ["O", 0.1916, 0.2112, 0.6309], ["O", 0.0668, 0.9116, 0.7423], ["O", 0.0996, 0.244, 0.5038], ["Ga", 0.9362, 0.3968, 0.6205], ["O", 0.7209, 0.6953, 0.5827], ["O", 0.4705, 0.5436, 0.901], ["O", 0.8441, 0.7166, 0.5087], ["O", 0.9277, 0.4929, 0.7591], ["Al", 0.353, 0.0564, 0.4919], ["O", 0.0615, 0.3165, 0.7666], ["O", 0.3584, 0.2449, 0.5609], ["O", 0.3789, 0.3629, 0.9784], ["O", 0.3189, 0.467, 0.6341], ["O", 0.5294, 0.9679, 0.9105], ["Ga", 0.2375, 0.5688, 0.4907], ["O", 0.8693, 0.8549, 0.4481], ["Ga", 0.4105, 0.6908, 0.5286], ["O", 0.99, 0.0007, 0.4833], ["O", 0.8331, 0.503, 0.6413], ["O", 0.7149, 0.6687, 0.7996], ["Ga", 0.5649, 0.6566, 0.9247], ["O", 0.2443, 0.0762, 0.7635], ["O", 0.061, 0.8292, 0.5463], ["Ga", 0.7965, 0.3682, 0.8441], ["Ga", 0.2605, 0.3082, 0.5205], ["Al", 0.5674, 0.5045, 0.7552], ["Al", 0.6806, 0.2365, 0.7724], ["Ga", 0.0169, 0.3644, 0.5278], ["Ga", 0.2386, 0.77, 0.8564], ["Ga", 0.3733, 0.1444, 0.7931], ["O", 0.5306, 0.6577, 0.6589], ["Ga", 0.7691, 0.6606, 0.853], ["O", 0.7643, 0.4467, 0.9502], ["O", 0.2909, 0.2816, 0.7812], ["Ga", 0.7437, 0.3151, 0.5363], ["O", 0.7309, 0.4889, 0.5325], ["O", 0.1912, 0.0291, 0.5931], ["O", 0.8879, 0.7366, 0.7351], ["O", 0.8001, 0.9229, 0.5377], ["O", 0.3675, 0.8464, 0.8777], ["O", 0.1311, 0.8655, 0.8267], ["Ga", 0.0888, 0.4767, 0.7804], ["O", 0.1313, 0.6294, 0.4521], ["O", 0.6595, 0.6618, 0.4554], ["O", 0.6913, 0.1661, 0.5615], ["O", 0.8042, 0.9975, 0.9501], ["O", 0.9432, 0.785, 0.6266], ["Ga", 0.4826, 0.9538, 0.8558], ["O", 0.5718, 0.3379, 0.545], ["O", 0.8253, 0.3018, 0.8951], ["O", 0.3161, 0.8281, 0.7682], ["O", 0.3774, 0.3694, 0.8688], ["Ga", 0.0677, 0.0945, 0.5182], ["Al", 0.9625, 0.9632, 0.9429], ["Ga", 0.1101, 0.9878, 0.6944], ["O", 0.5312, 0.3105, 0.9329], ["O", 0.6309, 0.8374, 0.7344], ["Ga", 0.7126, 0.7808, 0.534], ["O", 0.9953, 0.5292, 0.9131], ["O", 0.6959, 0.0759, 0.7717], ["O", 0.0905, 0.4513, 0.6316], ["Al", 0.4035, 0.8878, 0.9294], ["O", 0.6154, 0.619, 0.9779], ["O", 0.5485, 0.8821, 0.6055], ["O", 0.0622, 0.0609, 0.9749]]}, "structure_after_r2scan": {"lattice_angstrom": [[11.336, 0.0, 0.0], [0.0, 11.336, 0.0], [0.0, 0.0, 32.727]], "sites_fractional": [["Ga", 0.9598, 0.9704, 0.4255], ["Ga", 0.2762, 0.2798, 0.4321], ["Ga", 0.0109, 0.5186, 0.4339], ["Ga", 0.2466, 0.7415, 0.4304], ["Ga", 0.5174, 0.0193, 0.427], ["Ga", 0.7259, 0.2206, 0.4418], ["Ga", 0.5392, 0.5599, 0.4416], ["Ga", 0.7509, 0.7477, 0.424], ["As", 0.1192, 0.3724, 0.3925], ["As", 0.3833, 0.1431, 0.3859], ["As", 0.1293, 0.8813, 0.3912], ["As", 0.3844, 0.6252, 0.3905], ["As", 0.628, 0.3842, 0.3997], ["As", 0.8642, 0.1291, 0.3908], ["As", 0.6247, 0.8783, 0.3858], ["As", 0.8802, 0.6195, 0.3869], ["Ga", 0.9977, 0.2471, 0.3469], ["Ga", 0.2558, 0.0086, 0.3468], ["Ga", 0.0056, 0.7523, 0.3463], ["Ga", 0.2514, 0.4986, 0.3478], ["Ga", 0.5119, 0.2661, 0.347], ["Ga", 0.7502, 0.0019, 0.3448], ["Ga", 0.4998, 0.7512, 0.3451], ["Ga", 0.7471, 0.4931, 0.348], ["As", 0.125, 0.125, 0.3031], ["As", 0.375, 0.375, 0.3031], ["As", 0.125, 0.625, 0.3031], ["As", 0.375, 0.875, 0.3031], ["As", 0.625, 0.125, 0.3031], ["As", 0.875, 0.375, 0.3031], ["As", 0.625, 0.625, 0.3031], ["As", 0.875, 0.875, 0.3031], ["Ga", 0.0, 0.0, 0.2598], ["Ga", 0.25, 0.25, 0.2598], ["Ga", 0.0, 0.5, 0.2598], ["Ga", 0.25, 0.75, 0.2598], ["Ga", 0.5, 0.0, 0.2598], ["Ga", 0.75, 0.25, 0.2598], ["Ga", 0.5, 0.5, 0.2598], ["Ga", 0.75, 0.75, 0.2598], ["As", 0.125, 0.375, 0.2165], ["As", 0.375, 0.125, 0.2165], ["As", 0.125, 0.875, 0.2165], ["As", 0.375, 0.625, 0.2165], ["As", 0.625, 0.375, 0.2165], ["As", 0.875, 0.125, 0.2165], ["As", 0.625, 0.875, 0.2165], ["As", 0.875, 0.625, 0.2165], ["Ga", 0.0, 0.25, 0.1732], ["Ga", 0.25, 0.0, 0.1732], ["Ga", 0.0, 0.75, 0.1732], ["Ga", 0.25, 0.5, 0.1732], ["Ga", 0.5, 0.25, 0.1732], ["Ga", 0.75, 0.0, 0.1732], ["Ga", 0.5, 0.75, 0.1732], ["Ga", 0.75, 0.5, 0.1732], ["As", 0.125, 0.125, 0.1299], ["As", 0.375, 0.375, 0.1299], ["As", 0.125, 0.625, 0.1299], ["As", 0.375, 0.875, 0.1299], ["As", 0.625, 0.125, 0.1299], ["As", 0.875, 0.375, 0.1299], ["As", 0.625, 0.625, 0.1299], ["As", 0.875, 0.875, 0.1299], ["Ga", 0.9977, 0.9997, 0.0873], ["Ga", 0.2545, 0.2476, 0.0858], ["Ga", 0.0, 0.4941, 0.0852], ["Ga", 0.2545, 0.7477, 0.0879], ["Ga", 0.4942, 0.0028, 0.0835], ["Ga", 0.7479, 0.2525, 0.0874], ["Ga", 0.4967, 0.5007, 0.0876], ["Ga", 0.7507, 0.7526, 0.0852], ["As", 0.1228, 0.3607, 0.0439], ["As", 0.3632, 0.1207, 0.0366], ["As", 0.1254, 0.8718, 0.0478], ["As", 0.3689, 0.6181, 0.0437], ["As", 0.6166, 0.3705, 0.045], ["As", 0.8722, 0.1293, 0.043], ["As", 0.6292, 0.8855, 0.0394], ["As", 0.8703, 0.6201, 0.0418], ["Ga", 0.0238, 0.2064, 0.9976], ["Ga", 0.2082, 0.9971, 0.9952], ["Ga", 0.0184, 0.7351, 0.0053], ["Ga", 0.2393, 0.4886, 0.9991], ["Ga", 0.4731, 0.2772, 0.9989], ["Ga", 0.7424, 0.0335, 0.9951], ["Ga", 0.5192, 0.726, 0.0075], ["Ga", 0.7254, 0.5056, 0.0024], ["Ga", 0.307, 0.1283, 0.5996], ["Ga", 0.3118, 0.3928, 0.7424], ["Ga", 0.8255, 0.6382, 0.6194], ["Ga", 0.1981, 0.8923, 0.5524], ["Al", 0.7191, 0.9695, 0.8154], ["O", 0.4895, 0.601, 0.5734], ["O", 0.9474, 0.5944, 0.5731], ["O", 0.8583, 0.9042, 0.8027], ["O", 0.5733, 0.0301, 0.686], ["Ga", 0.9289, 0.1523, 0.6835], ["O", 0.4592, 0.0506, 0.5311], ["O", 0.4771, 0.6325, 0.7624], ["O", 0.7515, 0.9928, 0.6206], ["Ga", 0.918, 0.8526, 0.5023], ["Al", 0.0532, 0.1068, 0.6122], ["O", 0.91, 0.7081, 0.8504], ["O", 0.5463, 0.7894, 0.523], ["O", 0.9669, 0.0809, 0.5657], ["Ga", 0.581, 0.7416, 0.7827], ["Ga", 0.1229, 0.5953, 0.9339], ["O", 0.591, 0.8685, 0.8179], ["O", 0.2087, 0.0034, 0.5117], ["Al", 0.5144, 0.1828, 0.5583], ["O", 0.3159, 0.1929, 0.4786], ["O", 0.7138, 0.0461, 0.8596], ["Ga", 0.6698, 0.9701, 0.7228], ["O", 0.8293, 0.2131, 0.7192], ["Ga", 0.1976, 0.51, 0.5897], ["O", 0.5129, 0.1903, 0.8092], ["Al", 0.0285, 0.7208, 0.5861], ["O", 0.6712, 0.5562, 0.7266], ["Ga", 0.8408, 0.8846, 0.6516], ["Al", 0.992, 0.5781, 0.8646], ["O", 0.2625, 0.5826, 0.5437], ["Ga", 0.9053, 0.8529, 0.7508], ["O", 0.2901, 0.6391, 0.6919], ["O", 0.4001, 0.9469, 0.4565], ["O", 0.9689, 0.4779, 0.4904], ["O", 0.4743, 0.1102, 0.6081], ["O", 0.839, 0.4959, 0.8519], ["Ga", 0.3123, 0.6525, 0.7686], ["Ga", 0.6389, 0.6874, 0.6962], ["Ga", 0.214, 0.7368, 0.6597], ["Ga", 0.8072, 0.5854, 0.7575], ["O", 0.4781, 0.4536, 0.8092], ["O", 0.9792, 0.9619, 0.8882], ["Ga", 0.6756, 0.2931, 0.9294], ["O", 0.9824, 0.0081, 0.6515], ["Ga", 0.4775, 0.9055, 0.5534], ["O", 0.1599, 0.6753, 0.6113], ["O", 0.441, 0.4474, 0.7155], ["Ga", 0.1934, 0.9119, 0.7784], ["O", 0.2169, 0.3108, 0.7059], ["Ga", 0.1921, 0.3446, 0.6524], ["O", 0.2172, 0.5155, 0.7598], ["Al", 0.3893, 0.4156, 0.9299], ["O", 0.1471, 0.3863, 0.5535], ["Ga", 0.5714, 0.7046, 0.6079], ["O", 0.0323, 0.3112, 0.9576], ["Ga", 0.3976, 0.5378, 0.6696], ["O", 0.0743, 0.1253, 0.7089], ["Ga", 0.8643, 0.5559, 0.5254], ["Ga", 0.3907, 0.5229, 0.8531], ["O", 0.2541, 0.5034, 0.9378], ["O", 0.6127, 0.1166, 0.4564], ["O", 0.7942, 0.2525, 0.8049], ["O", 0.2959, 0.949, 0.9538], ["Ga", 0.4967, 0.3204, 0.8433], ["O", 0.2685, 0.4066, 0.4756], ["O", 0.475, 0.7643, 0.9539], ["O", 0.627, 0.3447, 0.7584], ["O", 0.8091, 0.2623, 0.4881], ["O", 0.3124, 0.6421, 0.8279], ["O", 0.6339, 0.3314, 0.8714], ["O", 0.311, 0.7086, 0.4815], ["Ga", 0.5851, 0.0072, 0.6327], ["Ga", 0.6866, 0.0211, 0.9125], ["O", 0.8275, 0.9386, 0.7071], ["Ga", 0.9701, 0.8599, 0.8483], ["Ga", 0.5625, 0.4885, 0.5388], ["O", 0.6678, 0.1374, 0.9538], ["O", 0.9544, 0.2281, 0.6345], ["Ga", 0.9154, 0.3856, 0.9335], ["O", 0.8899, 0.3421, 0.5629], ["Al", 0.1635, 0.2028, 0.7452], ["O", 0.6625, 0.7064, 0.8882], ["O", 0.208, 0.89, 0.6664], ["O", 0.1186, 0.6805, 0.8864], ["O", 0.1226, 0.6156, 0.9889], ["O", 0.7313, 0.7475, 0.6556], ["O", 0.9991, 0.8074, 0.9574], ["Ga", 0.8872, 0.3002, 0.7607], ["O", 0.3391, 0.8199, 0.5582], ["O", 0.4769, 0.5437, 0.4954], ["Ga", 0.8004, 0.0421, 0.5676], ["O", 0.0821, 0.501, 0.8325], ["O", 0.3583, 0.0026, 0.826], ["O", 0.1854, 0.1971, 0.6289], ["O", 0.0596, 0.8971, 0.7419], ["O", 0.0941, 0.2312, 0.5021], ["Ga", 0.9293, 0.3875, 0.617], ["O", 0.7124, 0.6869, 0.5799], ["O", 0.4664, 0.543, 0.9039], ["O", 0.841, 0.7055, 0.5069], ["O", 0.9123, 0.4633, 0.7615], ["Al", 0.3475, 0.0466, 0.4906], ["O", 0.0522, 0.291, 0.7699], ["O", 0.3521, 0.2355, 0.5601], ["O", 0.355, 0.3777, 0.9835], ["O", 0.3108, 0.4497, 0.6314], ["O", 0.528, 0.9622, 0.9054], ["Ga", 0.233, 0.5604, 0.4883], ["O", 0.8661, 0.8478, 0.4465], ["Ga", 0.404, 0.6785, 0.5281], ["O", 0.9831, 0.9919, 0.4825], ["O", 0.823, 0.4896, 0.6384], ["O", 0.7052, 0.6438, 0.7996], ["Ga", 0.5672, 0.6504, 0.9269], ["O", 0.2317, 0.0654, 0.7628], ["O", 0.0532, 0.8184, 0.545], ["Ga", 0.7877, 0.3415, 0.8524], ["Ga", 0.2534, 0.2982, 0.5194], ["Al", 0.5519, 0.479, 0.7564], ["Al", 0.652, 0.212, 0.7812], ["Ga", 0.0062, 0.3503, 0.5237], ["Ga", 0.2302, 0.7578, 0.8575], ["Ga", 0.3609, 0.13, 0.7947], ["O", 0.5242, 0.6382, 0.6578], ["Ga", 0.7596, 0.6395, 0.8531], ["O", 0.7666, 0.4129, 0.9578], ["O", 0.2911, 0.2686, 0.7771], ["Ga", 0.7372, 0.3035, 0.5354], ["O", 0.7241, 0.4779, 0.5308], ["O", 0.1843, 0.0167, 0.5909], ["O", 0.8899, 0.7036, 0.7359], ["O", 0.79, 0.9091, 0.5352], ["O", 0.3633, 0.8237, 0.8805], ["O", 0.1258, 0.849, 0.8254], ["Ga", 0.0733, 0.4539, 0.7823], ["O", 0.1274, 0.6233, 0.4506], ["O", 0.655, 0.6626, 0.4575], ["O", 0.6849, 0.1534, 0.5607], ["O", 0.807, 0.9632, 0.9482], ["O", 0.9338, 0.7722, 0.625], ["Ga", 0.4721, 0.9253, 0.853], ["O", 0.5667, 0.3269, 0.5453], ["O", 0.8344, 0.2773, 0.9008], ["O", 0.2994, 0.8069, 0.7615], ["O", 0.3677, 0.366, 0.8749], ["Ga", 0.063, 0.0826, 0.5169], ["Al", 0.9678, 0.948, 0.9407], ["Ga", 0.0988, 0.9705, 0.6935], ["O", 0.5198, 0.3192, 0.9441], ["O", 0.6254, 0.8124, 0.7337], ["Ga", 0.703, 0.765, 0.5289], ["O", 0.9824, 0.5243, 0.9157], ["O", 0.6779, 0.0559, 0.7711], ["O", 0.0815, 0.4425, 0.6294], ["Al", 0.4072, 0.8821, 0.9296], ["O", 0.6186, 0.6126, 0.9798], ["O", 0.5369, 0.8689, 0.6053], ["O", 0.0596, 0.0539, 0.973]]}, "definitions": "The barrier for holes is the channel's valence edge less the insulator's, and that for electrons is the insulator's conduction edge less the channel's. By our own rule, the glass's valence edge passes over one filled level for every 20 anions, which in oxides usually puts it 0.2 to 0.7 eV under the highest, and with nitrogen can put it further. Its conduction edge passes over up to as many empty levels that are spread over fewer than ten atoms.", "run_times": ["r²SCAN and HSE06 on the channel's crystal in our DFT code (8 atoms): 46 s on 16 vCPUs (Intel Xeon).", "melt, quench and vibrations of the glass with PET-MAD, 6 runs (125 atoms): 2,249 to 2,821 s each on 4 vCPUs (AMD EPYC).", "r²SCAN relaxation of the glass in our DFT code, 6 runs (125 atoms): 115 to 425 s each on 16 vCPUs (AMD EPYC, Intel Xeon).", "levels of the glass in our DFT code, once with HSE06 and twice with dielectric-dependent PBE0, 6 runs (125 atoms): 427 to 849 s each on 16 vCPUs (AMD EPYC, Intel Xeon).", "melt and quench of the insulator on the channel with PET-MAD, 10 runs (250 atoms): 1,284 to 1,690 s each on 16 vCPUs (AMD EPYC).", "r²SCAN relaxation of the stack in our DFT code, 10 runs (250 atoms): 217 to 850 s each on 16 vCPUs (AMD EPYC, Intel Xeon)."]}